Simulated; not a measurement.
{"property": "energy of a planar fault", "host": "ZnO", "host_structure": "wurtzite", "fault": "I1 stacking fault on (0 0 0 1)", "condition": "−3% of normal strain", "series": ["The I1 stacking fault on (0 0 0 1) in wurtzite ZnO, by normal strain"], "definition": "The energy is the excess over the perfect crystal, for each unit of the fault's area. The strain lies along the normal, with the plane's lattice held. Every functional's energy is at r²SCAN's constant normal stress, and counts the work done against that, which is most of the strain's effect, so their agreement on it says little.", "method": "r²SCAN, with plane waves and PAW, in a periodic cell of 38 atoms with no vacuum, and one fault in its 48 Å. The stacking defines the structure, so none was searched for. The atoms and the cell relaxed along the normal, keeping the threefold symmetry. The plane waves faded out smoothly about a cutoff of 540 eV, with Gaussian smearing of 0.01 eV, and energies are taken to zero width. It was relaxed on 8×8×1 (generalised) k-points, and its energy is on 14×14×1 (generalised). The DFT code's search for lower electronic states ran on each final structure, and included magnetic ones. HSE06, PBEsol and LDA repeated it as single points on r²SCAN's structures, at 510, 510 and 510 eV. The structures were scaled by 0.999 for PBEsol and 0.986 for LDA, which brings the pure host to that functional's own volume. HSE06 took the coarser mesh, and its energies add r²SCAN's change from that to the finer one. TASK gave band edges alone. There is no spin–orbit coupling, and no vibration or temperature. Neighbours are listed out to 2.40 Å, or to 1.22 times the nearest one's distance if that is more.", "known_errors": "Against measured intrinsic, I2 and single Shockley faults in 20 semiconductors, the median error was 10% (6 mJ/m²) in r²SCAN, 11% in HSE06, 18% in PBEsol and 29% in LDA. r²SCAN missed by a factor of 1.7 to 4.6 in ZnO, where it was low, and in GaN, InN, BeO, ZnS and ZnSe, where it was high. Other stackings' energies weren't checked. Cells half as long again moved 14 faults' energies by 1.2 mJ/m² (0.5%) on average, and at most by 9 (2.5%). The effect of strain or of carriers hasn't been checked against measurements.", "fault_energy_mJ_per_m2": {"r2SCAN": 43.8, "HSE06": 53.3, "PBEsol": 34.7, "LDA": 32.0}, "agreement": "The methods agree on the sign. They span 21.3, or 52% of their mean size.", "band_edges": {"about": "These are one-electron levels of the repeated cell, with no exciton. Each shift is from the perfect crystal's edge, aligned by the atoms' potentials midway between faults, and a narrowing over the gap means that the bands overlap. r²SCAN looked for the edges at the crystal's valleys and along lines of the plane's zone, and the other functionals took its best k-points, which are in the cell's first two reciprocal vectors. A share is a level's within 5 Å of a fault's middle, where 21% of the atoms lie. A level that the fault binds weakly or repels depends on the faults' spacing, and on the field that their steps of potential leave between them. A shift away from the gap comes from the repetition, and a lone fault has none. Against 12 measured falls of an exciton's energy at stacking faults, HSE06's narrowing had a median error of 23% (0.03 eV). It was within 15% for six of seven faults in 4H-SiC and 78% too large for the (4,1) fault, and 31 to 52% too small in GaN, ZnO and GaAs. Other boundaries' levels weren't checked. Cells half as long again moved five narrowings by 0.02 eV (14%) on average, and more than doubled 3C-SiC's, which is polar.", "HSE06": {"perfect_gap_eV": 2.648, "narrowing_eV": 0.038, "last_filled_level": {"shift_eV": 0.021, "share_near_a_fault": 0.24, "k_in_the_plane": [0.0, 0.0]}, "first_empty_level": {"shift_eV": -0.017, "share_near_a_fault": 0.27, "k_in_the_plane": [0.0, 0.0]}}, "r2SCAN": {"perfect_gap_eV": 1.337, "narrowing_eV": 0.033, "last_filled_level": {"shift_eV": 0.019, "share_near_a_fault": 0.23, "k_in_the_plane": [0.0, 0.0]}, "first_empty_level": {"shift_eV": -0.014, "share_near_a_fault": 0.25, "k_in_the_plane": [0.0, 0.0]}}, "TASK": {"perfect_gap_eV": 2.303, "narrowing_eV": 0.046, "last_filled_level": {"shift_eV": 0.025, "share_near_a_fault": 0.24, "k_in_the_plane": [0.0, 0.0]}, "first_empty_level": {"shift_eV": -0.021, "share_near_a_fault": 0.28, "k_in_the_plane": [0.0, 0.0]}}, "agreement_on_the_narrowing": "The methods agree on the sign. They span 0.013, or 33% of their mean size."}, "rise_in_an_electron's_potential_energy_across_the_fault_towards_the_cation_face_eV": {"r2SCAN": -0.115, "HSE06": -0.128, "PBEsol": -0.101, "LDA": -0.103}, "at_the_fault_r2SCAN": {"energy_for_each_cell_of_the_plane_meV": 24.8, "area_of_that_cell_ang2": 9.07, "on_the_coarser_mesh_mJ_per_m2": 43.9, "expansion_along_the_normal_ang": 0.016, "layers_by_cubic_or_hexagonal_stacking": "hhhhhhhhhchhhhhhhhh", "nearest_inequivalent_atoms": [{"element": "O", "height_ang": -4.08, "stacking": "hexagonal", "neighbours_ang": "3 Zn at 1.952, 1 Zn at 1.963", "bader_charge_e": -1.3}, {"element": "Zn", "height_ang": -3.51, "stacking": "hexagonal", "neighbours_ang": "3 O at 1.952, 1 O at 1.963", "bader_charge_e": 1.3}, {"element": "O", "height_ang": -1.55, "stacking": "hexagonal", "neighbours_ang": "3 Zn at 1.952, 1 Zn at 1.963", "bader_charge_e": -1.29}, {"element": "Zn", "height_ang": -0.98, "stacking": "cubic", "neighbours_ang": "3 O at 1.952, 1 O at 1.969", "bader_charge_e": 1.29}, {"element": "O", "height_ang": 0.99, "stacking": "cubic", "neighbours_ang": "3 Zn at 1.952, 1 Zn at 1.969", "bader_charge_e": -1.29}, {"element": "Zn", "height_ang": 1.55, "stacking": "hexagonal", "neighbours_ang": "3 O at 1.952, 1 O at 1.963", "bader_charge_e": 1.29}, {"element": "O", "height_ang": 3.51, "stacking": "hexagonal", "neighbours_ang": "3 Zn at 1.952, 1 Zn at 1.963", "bader_charge_e": -1.3}, {"element": "Zn", "height_ang": 4.08, "stacking": "hexagonal", "neighbours_ang": "3 O at 1.952, 1 O at 1.963", "bader_charge_e": 1.3}]}, "perfect_crystal_r2SCAN": {"space_group": "P6_3mc (186)", "unstrained_cell_to_which_the_indices_refer": {"a_ang": 3.236, "b_ang": 3.236, "c_ang": 5.212, "alpha": 90.0, "beta": 90.0, "gamma": 120.0}, "bulk_modulus_at_fixed_shape_and_sites_GPa": 150, "unstrained_gap_eV": 1.26, "stress_xx_yy_zz_GPa_tension_positive": [-3.8, -3.8, -6.6], "atoms": [{"element": "O", "neighbours_ang": "3 Zn at 1.951, 1 Zn at 1.963", "bader_charge_e": -1.3}, {"element": "Zn", "neighbours_ang": "3 O at 1.951, 1 O at 1.963", "bader_charge_e": 1.3}]}, "structure_r2SCAN": {"space_group": "R3m (160)", "cell_ang": [[3.236, 0.0, 0.0], [1.618, 2.802, 0.0], [-1.618, 0.934, 48.042]], "atoms_ang": ["Zn 0.000 0.000 -0.008", "O 1.618 2.802 1.955", "Zn 1.618 0.934 2.520", "O 1.618 0.934 4.483", "Zn 1.618 2.802 5.048", "O 1.618 2.802 7.011", "Zn 1.618 0.934 7.577", "O 1.618 0.934 9.539", "Zn 1.618 2.802 10.105", "O 1.618 2.802 12.067", "Zn 1.618 0.934 12.633", "O 1.618 0.934 14.596", "Zn 1.618 2.802 15.161", "O 1.618 2.802 17.124", "Zn 1.618 0.934 17.689", "O 1.618 0.934 19.652", "Zn 1.618 2.802 20.217", "O 1.618 2.802 22.180", "Zn 1.618 0.934 22.746", "O 1.618 0.934 24.716", "Zn 0.000 1.868 25.281", "O 0.000 1.868 27.244", "Zn 1.618 0.934 27.809", "O 1.618 0.934 29.772", "Zn 0.000 1.868 30.337", "O 0.000 1.868 32.300", "Zn 1.618 0.934 32.865", "O 1.618 0.934 34.828", "Zn 0.000 1.868 35.394", "O 0.000 1.868 37.356", "Zn 1.618 0.934 37.922", "O 1.618 0.934 39.884", "Zn 0.000 1.868 40.450", "O 0.000 1.868 42.413", "Zn 1.618 0.934 42.978", "O 1.618 0.934 44.941", "Zn 0.000 1.868 45.506", "O 0.000 1.868 47.469"]}, "run_times": ["r²SCAN relaxation of the perfect crystal, in the DFT code (4 atoms): 13 s on 8 vCPUs (AMD EPYC).", "r²SCAN relaxation of a fault, with single points of it and of the perfect crystal, in the DFT code (38 atoms): 467 s on 16 vCPUs (Intel Xeon Platinum 8124M).", "HSE06 single points on r²SCAN's structures, in the DFT code (38 atoms): 860 s on 16 vCPUs (Intel Xeon 6975P-C).", "PBEsol search for the perfect crystal's volume, in the DFT code (4 atoms): 4 s on 8 vCPUs (AMD EPYC).", "PBEsol single points on r²SCAN's structures, in the DFT code (38 atoms): 239 s on 16 vCPUs (Intel Xeon 6975P-C).", "LDA search for the perfect crystal's volume, in the DFT code (4 atoms): 6 s on 8 vCPUs (AMD EPYC).", "LDA single points on r²SCAN's structures, in the DFT code (38 atoms): 313 s on 16 vCPUs (AMD EPYC 9755).", "TASK single points on r²SCAN's structures, in the DFT code (38 atoms): 181 s on 16 vCPUs (AMD EPYC 9755)."]}